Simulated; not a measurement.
{"formula": "As2SeS2", "space_group": "P2_1/c", "property": "point defect", "of": {"defect": "F on Se's site"}, "method": {"name": "DD-RSH-CAM supercell at one k-point, with the atoms held where r²SCAN+rVV10 left them after a search in PBEsol, and corrected for its size", "program": "VASP 6.6.1, with our DFT code for the band gap and the permittivities, and pydefect 0.10.1 for the correction", "known_error": "Seventeen donors' levels were 0.19 eV from measured ones on average, but the six deeper than 0.1 eV were 0.4 off and the worst 1.7."}, "notes": ["Charges from +1 to −1 were calculated, in a supercell of 60 atoms whose images lie 9.5 Å apart. There, at one mean-value k-point, away from Γ, VASP relaxed eleven defect structures with PBEsol, and then, with r²SCAN+rVV10, the best at each charge that the defect held. A relaxation stops, often at its first step in the second functional, once it is predicted to gain under 4 meV more in the first or 8 meV in the second, and that gain is counted. One that runs out of steps may have up to 50 meV left. The size correction (after Kumagai and Oba) uses a static permittivity of 7.8 to 15.4 by axis.", "VASP then ran DD-RSH-CAM on four of the defect's structures and on the perfect cell, with the atoms held. Those are the states that were stable in r²SCAN or might become so, and the hybrid hasn't tested any other charge. The valence-band top is the perfect cell's highest level, moved by r²SCAN's step from its k-point to the true top, and the gap of 2.0 eV is DD-RSH-CAM's by our DFT code. DD-RSH-CAM's share of exact exchange falls from 100% at short range to 12% at long range, which is the inverse of the crystal's electronic permittivity, and is half way between at 0.4 Å.", "Only the nearest neighbours are listed, so longer bonds may be left out.", "The remaining notes are on the crystal's structure and ground state.", "The gap in r²SCAN+rVV10 is typically 20 to 30% too narrow, by our tests."], "caution": "Some of these results are doubtful; see the notes after them.", "values": {"host_band_gap_eV": 1.96, "stable_charges": [1, 0, -1], "transition_levels": [{"charges": "+1/0", "above_valence_band_eV": 1.2, "below_conduction_band_eV": 0.76}, {"charges": "0/-1", "above_valence_band_eV": 1.51, "below_conduction_band_eV": 0.44}]}, "structure": {"cell": {"a": 4.483, "b": 9.459, "c": 11.922, "beta": 107.48}, "sites": [["As", "4e", 0.053, 0.1288, 0.2786], ["As", "4e", 0.288, 0.673, 0.9832], ["Se", "4e", 0.1803, 0.0825, 0.6633], ["S", "4e", 0.0603, 0.7044, 0.5987], ["S", "4e", 0.3688, 0.6313, 0.3831]], "relaxed_in": "r²SCAN+rVV10", "starting_structure": "a calculated one from the Materials Project"}, "ground_state": {"method": "r²SCAN+rVV10", "program": "our DFT code", "energy_above_hull_meV_per_atom": 20, "magnetic_order": "none"}, "notes_on_the_results": {"notes": ["As the Fermi level rises through the gap, the defect's charge goes from +1 to 0, then −1. (+1/0) lies 1.20 eV above the valence-band top and 0.76 eV below the conduction-band bottom. (0/−1) lies 1.51 eV above the valence-band top and 0.44 eV below the conduction-band bottom.", "Counting from the valence-band top, the study from r²SCAN+rVV10's energies, in HSE06's gap of 1.8 eV, has (+1/0) at 1.02 eV; (0/−1) at 1.28 eV. That puts (+1/0) 0.77 eV and (0/−1) 0.51 eV below HSE06's conduction-band bottom.", "At a charge of +1, it has 1 As at 1.81 Å, where Se had 2 As at 2.45 Å (of which 1 As is now 3.08 Å away), and lies 0.9 Å off the site. At a charge of 0, with one unpaired electron and 62% of the atoms' spin on one As, it has 1 As at 1.83 Å, where Se had 2 As at 2.45 Å (of which 1 As is now 2.94 Å away), and lies 0.7 Å off the site. At a charge of −1, it has 1 As at 1.82 Å, where Se had 2 As at 2.45 Å (of which 1 As is now 3.11 Å away), and lies 0.8 Å off the site.", "At a charge of 0, DD-RSH-CAM leaves a force of 1.1 eV/Å, net of any in the perfect cell, on an atom, so that state might gain up to some tenths of an eV by relaxing.", "The remaining notes are on the crystal's structure and ground state.", "The crystal's relaxation moved far from the starting structure.", "The crystal lies 20 meV per atom above another structure of this formula, one from our own calculations in space group P2_1/c too but with its atoms arranged differently."]}, "run_times": {"this_property": ["Our DFT code, r²SCAN DFPT permittivity and Born charges with their ground state (20 atoms, 48 k-points, further k-points of its own for the field's response): 2.2 min on 16 vCPUs (AMD EPYC).", "Our DFT code, RPA@r²SCAN dielectric matrix at one q-point with its ground state (20 atoms, 2 k-points, 2,011 empty bands, 150 eV screening cutoff): 1.9 min on 16 vCPUs (AMD EPYC).", "Our DFT code, DD-RSH-CAM single point (20 atoms, 45 k-points): 5.2 min on 32 vCPUs (AMD EPYC).", "Our DFT code, DD-RSH-CAM's screened stand-in single point with band energies (20 atoms, 45 k-points, bands at 2 k-points): 4.5 min on 32 vCPUs (AMD EPYC).", "Our DFT code, r²SCAN single point (20 atoms, 20 k-points): 13 s on 4 vCPUs (AMD EPYC).", "Our DFT code, r²SCAN single point (20 atoms, 84 k-points): 14 s on 16 vCPUs (AMD EPYC).", "Our DFT code, r²SCAN single point with band energies, 2 runs (20 atoms, 20 k-points): 9 s (bands at 19 k-points) and 15 s (bands at 63 k-points) on 16 vCPUs (AMD EPYC).", "Our DFT code, HSE06 single point with band energies (20 atoms, 45 k-points, bands at 2 k-points): 3.9 min on 32 vCPUs (AMD EPYC).", "Our DFT code, r²SCAN single point with band energies (20 atoms, 48 k-points, bands at 4 k-points): 9 s on 16 vCPUs (AMD EPYC).", "Our DFT code, r²SCAN DFPT Γ-point phonons, permittivity and Born charges with their ground state (20 atoms, 48 k-points, further k-points of its own for the field's response): 2.5 min on 16 vCPUs (AMD EPYC).", "pydefect, finite-size charge corrections, 17 runs: 2 to 5 s each on 4 vCPUs, summing to 48 s.", "Its runs, timed or not, include those on the perfect crystal, and the semilocal search for the defect's structures."]}}